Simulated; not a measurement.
{"formula": "Ir2Zn11", "space_group": "I-43m", "property": "relaxed structure and formation energy", "method": {"name": "r²SCAN", "program": "dft", "known_error": "On alloys and other crystals with few anions or none in our tests, it missed measured formation enthalpies by 0.05 eV per atom and volumes by 1.5% on average. Its competing phases and elements may have used one too. Put on one zero, their energies agreed within 0.13 meV per atom in nine of ten, but about one magnetic run in fifty ended in another state."}, "notes": ["A learned potential took the relaxation's first steps, and DFT finished it. No distortion of lower symmetry was looked for, except any that an order of spins or orbitals brings, so the crystal may be unstable against one.", "The values with spin–orbit coupling rest on a further run, with no atom moved. All the others leave it out.", "The hull is built from a list of measured and predicted phases of these elements, in the same method. Most of those were relaxed by a learned potential and then loosely by DFT, which in a few left the potential's cell as it was.", "In our tests the cohesive energies of 22 transition metals missed by 0.4 eV per atom on average, and a compound carries its elements' errors in proportion.", "The states at the Fermi level are averaged over about 0.1 eV.", "A label such as Zn1 counts that element's sites, in the structure's order.", "The formation energy is relative to fcc Ir and hcp Zn.", "Our list of phases has no other structure of this formula, so none was compared."], "structure": {"cell": {"a": 9.019}, "sites": [["Ir", "8c", 0.1734, 0.1734, 0.1734], ["Zn", "8c", 0.3945, 0.3945, 0.3945], ["Zn", "12e", 0.3567, 0, 0], ["Zn", "24g", 0.1916, 0.1916, 0.4578]], "relaxed_in": "r²SCAN", "before_relaxation": {"source": "a measured one from the Crystallography Open Database", "space_group": "I-43m", "cell": {"a": 9.107}, "sites": [["Ir", "8c", 0.1732, 0.1732, 0.1732], ["Zn", "8c", 0.3957, 0.3957, 0.3957], ["Zn", "12e", 0.3574, 0, 0], ["Zn", "24g", 0.1928, 0.1928, 0.4569]]}}, "values": {"formation_energy_eV_per_atom": -0.225, "energy_above_hull_meV_per_atom": 0, "cohesive_energy_eV_per_atom": 2.57, "band_gap_eV": 0.0, "states_at_fermi_level_per_eV_per_atom": 0.29, "unenhanced_sommerfeld_coefficient_mJ_per_K2_per_mol_of_atoms": 0.68, "density_g_per_cm3": 9.99, "volume_Å3_per_atom": 14.11, "magnetic_order": "none", "formation_energy_with_spin_orbit_eV_per_atom": -0.22, "band_gap_with_spin_orbit_eV": 0.0, "states_at_fermi_level_with_spin_orbit_per_eV_per_atom": 0.31, "dimensions_of_bonding": 3, "is_polar": false, "nearest_neighbours_Å": {"Ir–Zn": 2.58, "Zn–Zn": 2.58}, "neighbours": {"Ir": "12 Zn at 2.58 to 2.76 Å [icosahedron]", "Zn1": "9 Zn (3 at 2.64, 3 at 2.65 and 3 at 2.69 Å) and 3 Ir at 2.66 Å [icosahedron]", "Zn2": "11 Zn at 2.58 to 2.96 Å and 2 Ir at 2.76 Å", "Zn3": "2 Ir at 2.58 and 2.60 Å and 9 Zn at 2.61 to 2.96 Å"}, "lowest_mixture_of_other_formulas": [{"formula": "Ir3Zn22", "space_group": "C2/m", "share_of_atoms": 0.577, "formation_energy_eV_per_atom": -0.185, "structure_is_by_analogy": true}, {"formula": "IrZn4", "space_group": "C2/c", "share_of_atoms": 0.423, "formation_energy_eV_per_atom": -0.25, "structure_is_by_analogy": true}], "energy_above_that_mixture_meV_per_atom": -12}, "measured": ["Measured at an unlisted temperature: a = 9.107 Å (Acta Chemica Scandinavica 26, 513, 1972; COD 1523194). The relaxed volume is 2.9% smaller. In the measured cell, the relaxed fractional coordinates put every atom within 0.02 Å of its measured place.", "Measured: volume 14.53 Å³/atom (diffraction)."], "notes_on_the_results": {"notes": ["The relaxed crystal is itself among the listed phases, one from the Materials Project, and the Materials Project or the COD lists a sample in its space group.", "No lower state came from starting with parallel or opposed spins."]}, "run_times": {"relaxation_and_ground_state": ["The learned potential PET-MAD, first guess at the structure, which DFT may not use (26 atoms): 18 s on 4 vCPUs (AMD EPYC).", "r²SCAN single point, 4 runs (26 atoms): from 24 s (5×5×5 k-mesh, light settings) to 43 s (3×3×3 k-mesh, spin-polarised) on 4 vCPUs (AMD EPYC), summing to 2.2 min.", "r²SCAN single point, 9 runs: from 15 s (26 atoms, 5×5×5 k-mesh, spin-polarised, light settings) to 84 s (52 atoms, 64 k-points, spin-polarised, light settings) on 16 vCPUs (AMD EPYC), summing to 5.6 min.", "r²SCAN relaxation (26 atoms, 5×5×5 k-mesh, 5 steps): 18 s on 16 vCPUs (AMD EPYC).", "r²SCAN single point with band energies (26 atoms, 5×5×5 k-mesh, bands at 47 k-points): 24 s on 16 vCPUs (AMD EPYC).", "r²SCAN single point with density of states (26 atoms, 4×4×4 k-mesh, 8×8×8 k-mesh for the density of states): 17 s on 16 vCPUs (AMD EPYC).", "r²SCAN+SOC single point with density of states (26 atoms, 4×4×4 k-mesh, 8×8×8 k-mesh for the density of states): 56 s on 16 vCPUs (AMD EPYC).", "Together these used 2.2 vCPU-hours."]}}